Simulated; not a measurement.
{"guest": "Mg", "face": "Co(0001)", "about": "Mg in place of Co, from the face inwards. That bears on whether it gathers at the face of a growing film of Co, or is buried in it.", "method": "Plane-wave PAW DFT in VASP 6.6.1, with its usual datasets at 450 eV. rev-vdW-DF2 made the structures, from the proposals of the learned potential PET-MAD. RPBE, BEEF-vdW and r²SCAN+rVV10 are single points on those, with all lengths scaled to each one's own lattice. The face is an ideal one, in a small cell with no other defect, and energies are electronic unless they say otherwise. The slab is Co54, 10.0 Å thick with its lowest 18 atoms held, in a cell of 0.48 nm² by 23.5 Å. Its k-mesh is 3×3 for structures and 5×5 for energies, which are extrapolated from a Gaussian smearing of 0.2 eV, and have a dipole correction. The slab is a ferromagnet in every run, and rev-vdW-DF2's nonlocal term has its form for spin. Against rev-vdW-DF2's, lengths are +1.7% in RPBE, +1.2% in BEEF-vdW, -0.2% in r²SCAN+rVV10. The guest is counted from solid Mg, and the atom that it replaces from ferromagnetic solid Co.", "search": "One Co atom was replaced in each of 3 of its planes. At each site, PET-MAD relaxed 32 starts up to 1.5 Å off the site, and DFT the lowest one or two that stayed within 2.4 Å of it and left the other atoms on theirs. Any structure in which whole planes of the film had slid was set aside, even if lower, since these values are for the unfaulted film. The guest may be lower between the atoms, on top of the face, or where a neighbour has filled the site, none of which is sought here, and nor is any barrier.", "known_errors": ["Our check against measurements, mostly quoted ones, had only lone atoms in pure metals, with no halogen and only two on a lattice site. It added the interstitials' zero-point energies. For the deepest H's energy against the enthalpy of solution in the bulk, in 14 cases (H), rev-vdW-DF2 was off by a mean 0.11 eV (24% of their mean size), and by 21% in the changes between them, which met our mark. The first figure is 42% in RPBE, 52% in BEEF-vdW and 23% in r²SCAN+rVV10. For the face's state against the deepest, beside the enthalpy of segregation, in 15 cases (C, S, Si and H), rev-vdW-DF2 was off by a mean 0.29 eV (23% of their mean size), and by 56% in the changes between them, which missed our mark. The first figure is 25% in RPBE, 25% in BEEF-vdW and 30% in r²SCAN+rVV10. Those on a lattice site were off by 0.70 eV (50%) and 0.75 eV (79%), against measurements that we had marked beforehand as weak.", "In random samples, the differences between a case's states and tops moved by a mean 0.01 eV (1% of their mean size) and at most 0.10 eV, in 174 cases, with two more k-points each way in rev-vdW-DF2. Lone atoms' formation energies then moved by a mean 0.01 eV (1% of their mean size) and at most 0.14 eV, in 171 cases. The Bader charges' grid wasn't tested.", "Our DFT code, a second code with its own datasets, differed on the energies between states and tops by a mean 0.02 eV (1% of their mean size) and at most 0.14 eV, in 122 cases, and in r²SCAN+rVV10 by a mean 0.02 eV (1% of their mean size) and at most 0.15 eV, in 122 cases. It didn't repeat the formation energies.", "On lattice sites, a larger slab moved those differences in rev-vdW-DF2 by a mean 0.11 eV (13% of their mean size) and at most 0.53 eV, in 18 cases, and the formation energies by a mean 0.09 eV (5% of their mean size) and at most 0.59 eV, in 20 cases.", "Between the atoms, a larger slab moved those differences in rev-vdW-DF2 by a mean 0.08 eV (4% of their mean size) and at most 0.37 eV, in 9 cases, and the formation energies by a mean 0.05 eV (4% of their mean size) and at most 0.20 eV, in 9 cases.", "With three times the starts, on the same potential, 1 of 119 states and 1 of 15 tops were new or over 0.05 eV lower."], "sites": [{"site_under_the_outermost_atoms_Å": 0.0, "the_guest_lies": "beside or over the vacancy, rather than in it", "formation_energy_eV": {"rev-vdW-DF2": -0.56, "RPBE": -0.31, "BEEF-vdW": -0.38, "r²SCAN+rVV10": -0.33, "range": "0.25 eV, 63% of their mean size", "signs": "agree"}, "energy_over_that_at_4.0_Å_eV": {"rev-vdW-DF2": -1.29, "RPBE": -1.05, "BEEF-vdW": -1.11, "r²SCAN+rVV10": -1.4, "range": "0.35 eV, 29% of their mean size", "signs": "agree"}, "in_rev-vdW-DF2": {"move_off_the_site_Å": 0.83, "height_over_the_clean_face's_outermost_atoms_Å": 0.83, "nearest_neighbours_Å": {"Co": [2.65, 2.65, 2.65, 2.65, 2.65, 2.65, 3.09, 3.09, 3.09]}, "bader_charge_e": 1.34, "largest_move_of_a_film_atom_Å": 0.04, "change_of_the_cell's_moment_μB": -2.5, "it_and_its_neighbours_Å": "Mg 0.00 0.00 0.83; Co -2.51 0.00 -0.02; Co -1.26 2.17 -0.02; Co 2.51 0.01 -0.02; Co 1.25 -2.18 -0.02; Co 1.26 2.17 -0.02; Co -1.25 -2.18 -0.02; Co 1.22 0.70 -1.92; Co 0.00 -1.41 -1.92; Co -1.22 0.70 -1.92"}}, {"site_under_the_outermost_atoms_Å": 1.9, "the_guest_lies": "in the site", "formation_energy_eV": {"rev-vdW-DF2": 0.77, "RPBE": 0.8, "BEEF-vdW": 0.78, "r²SCAN+rVV10": 1.15, "range": "0.38 eV, 43% of their mean size", "signs": "agree"}, "energy_over_that_at_4.0_Å_eV": {"rev-vdW-DF2": 0.04, "RPBE": 0.06, "BEEF-vdW": 0.05, "r²SCAN+rVV10": 0.08, "range": "0.04 eV, of values near zero", "signs": "agree"}, "in_rev-vdW-DF2": {"move_off_the_site_Å": 0.01, "height_over_the_clean_face's_outermost_atoms_Å": -1.93, "nearest_neighbours_Å": {"Co": [2.52, 2.52, 2.52, 2.52, 2.52, 2.52, 2.53, 2.53, 2.53, 2.54, 2.54, 2.54]}, "bader_charge_e": 1.48, "largest_move_of_a_film_atom_Å": 0.13, "change_of_the_cell's_moment_μB": -2.6, "it_and_its_neighbours_Å": "Mg 0.00 0.00 -1.93; Co -1.25 2.19 -1.91; Co 1.25 2.19 -1.91; Co -2.52 -0.01 -1.91; Co -1.27 -2.18 -1.91; Co 2.52 -0.01 -1.91; Co 1.27 -2.18 -1.91; Co 0.00 1.47 0.12; Co -1.27 -0.73 0.12; Co 1.27 -0.73 0.12; Co 0.00 1.45 -4.01; Co -1.26 -0.73 -4.01; Co 1.26 -0.73 -4.01"}}, {"site_under_the_outermost_atoms_Å": 4.0, "the_guest_lies": "in the site", "formation_energy_eV": {"rev-vdW-DF2": 0.73, "RPBE": 0.74, "BEEF-vdW": 0.72, "r²SCAN+rVV10": 1.07, "range": "0.35 eV, 43% of their mean size", "signs": "agree"}, "in_rev-vdW-DF2": {"move_off_the_site_Å": 0.05, "height_over_the_clean_face's_outermost_atoms_Å": -3.92, "nearest_neighbours_Å": {"Co": [2.52, 2.52, 2.52, 2.52, 2.52, 2.52, 2.54, 2.54, 2.54, 2.54, 2.54, 2.54]}, "bader_charge_e": 1.48, "largest_move_of_a_film_atom_Å": 0.11, "change_of_the_cell's_moment_μB": -2.6, "it_and_its_neighbours_Å": "Mg 0.00 0.00 -3.92; Co -2.52 0.01 -3.94; Co -1.27 2.18 -3.94; Co 1.26 -2.19 -3.94; Co -1.26 -2.19 -3.94; Co 2.52 0.01 -3.94; Co 1.27 2.18 -3.94; Co 0.00 -1.45 -5.99; Co 1.26 0.73 -5.99; Co -1.26 0.73 -5.99; Co -1.26 0.73 -1.84; Co 0.00 -1.46 -1.84; Co 1.26 0.73 -1.84"}}], "run_times": ["rev-vdW-DF2 single points on a crystal at several volumes in VASP, 2 runs (2 atoms): 432 to 495 s each on 16 vCPUs (AMD EPYC).", "RPBE single points on a crystal at several volumes in VASP, 2 runs (2 atoms): 32 to 76 s each on 16 vCPUs (AMD EPYC).", "BEEF-vdW single points on a crystal at several volumes in VASP, 2 runs (2 atoms): 399 to 449 s each on 16 vCPUs (AMD EPYC).", "r²SCAN+rVV10 single points on a crystal at several volumes in VASP, 2 runs (2 atoms): 168 to 214 s each on 16 vCPUs (AMD EPYC).", "a search with the learned potential PET-MAD, 4 runs (54 atoms): 39 to 45 s each on 16 vCPUs (AMD EPYC).", "rev-vdW-DF2 relaxation of a slab in VASP, with the learned potential PET-MAD choosing the steps, 5 runs (54 atoms): 1,982 to 3,038 s each on 16 vCPUs (AMD EPYC, Intel Xeon).", "rev-vdW-DF2 single point on a slab in VASP, with Bader's charges by critic2, 4 runs (54 atoms): 1,948 to 2,324 s each on 16 vCPUs (AMD EPYC, Intel Xeon).", "RPBE, BEEF-vdW and r²SCAN+rVV10 single points on a slab in VASP, 4 runs (54 atoms): 4,167 to 8,982 s each on 16 vCPUs (AMD EPYC, Intel Xeon)."]}